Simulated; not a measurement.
{"formula": "K3Sr2MoO6", "space_group": "C2/m", "property": "magnetic ground state among collinear orders", "method": {"name": "r²SCAN+U (U = 2.7 eV on Mo)", "program": "dft", "known_error": "On oxides and halides with a U in our tests, it told rightly whether a magnet has a net moment or is an antiferromagnet in 158 of 184, missed measured ordered moments by 0.3 μB on average, and gave an order to 10 of 11 that really have none. Its competing phases and elements may have used any of our builds. Put on one zero, their energies agreed within 0.13 meV per atom in nine of ten, but about one magnetic run in fifty ended in another state."}, "notes": ["The moments are spins alone, and a site's is that within a sphere whose radius is about 0.4 of its atom's shortest bond. That holds only a third to three quarters of a 4d or 5d ion's spin.", "A label such as O1 counts that element's sites, in the structure's order.", "The gap in r²SCAN+U may be too narrow, but a U on Mo or W can also open a gap in a crystal that is really a metal.", "A U can give moments to a compound with one d electron that really has none, as it does the metal SrVO₃, and VO₂, whose ions really pair."], "caution": "Some of these results are doubtful; see the notes after them.", "values": {"magnetic_order": "antiferromagnetic", "kind_of_order_is_decided_in_this_method": true, "net_moment_μB_per_formula_unit": 0.0, "site_moments_μB": {"Mo": [0.55, -0.55], "O1": [0.03, -0.03], "O2": [0.03, -0.03]}, "list_of_orders": [{"order": "the ground state's order (spins opposed in none of the Mo–Mo pairs at 6.06 Å, none at 6.08 Å and all at 6.41 Å)", "energy_meV_per_magnetic_atom": -0.9}, {"order": "spins opposed in all of the Mo–Mo pairs at 6.06 Å, half at 6.08 Å and none at 6.41 Å", "energy_meV_per_magnetic_atom": -0.3}, {"order": "parallel spins", "energy_meV_per_magnetic_atom": 0}, {"order": "spins opposed in none of the Mo–Mo pairs at 6.06 Å, all at 6.08 Å and all at 6.41 Å", "energy_meV_per_magnetic_atom": 0.3}]}, "structure": {"cell": {"a": 6.065, "b": 10.539, "c": 6.411, "beta": 108.44}, "sites": [["K", "2a", 0, 0, 0], ["K", "4g", 0, 0.3347, 0], ["Sr", "4h", 0, 0.1693, 0.5], ["Mo", "2d", 0, 0.5, 0.5], ["O", "4i", 0.2966, 0, 0.6804], ["O", "8j", 0.2054, 0.3594, 0.692]], "relaxed_in": "r²SCAN+U (U = 2.7 eV on Mo)", "starting_structure": "a calculated one from the Alexandria database"}, "ground_state": {"method": "r²SCAN+U", "program": "dft", "energy_above_hull_meV_per_atom": 37}, "notes_on_the_results": {"notes": ["By their coarse meshes of k-points, the list's energies can be several meV off.", "The lowest calculated mixture of competing phases rests on the fitted energy of Mo, with which that metal's compounds are usually off by 0.1 eV for each of its atoms, and seldom by over 0.3. Alloys and other metal-rich compounds of Mo are left out in r²SCAN+U, and one of them might lower the mixture.", "Spins are parallel out to 6.08 Å, and opposed in all of the Mo–Mo pairs at 6.41 Å and in all at 7.30 Å. The spins form alternating (001) layers, 6.1 Å apart. With its spins parallel, the net moment is 1.00 μB per formula unit, which counts the spin outside the spheres too.", "This is the lowest state found from seven collinear starts. The list's distances and energies, per Mo, are from rougher runs with fewer k-points, on the structure relaxed from parallel spins. With the full k-points, and relaxed only where that promised a gain, this state lies 0.9 meV per Mo below parallel spins. Relaxing this order promised next to no gain, so its structure is the one to which the parallel start relaxed. The list leaves out further states, from +0.5 up.", "The electrons with a U may settle in several states, and this is the lowest that a search found in this cell."]}}